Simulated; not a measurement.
{"formula": "HfTiCo2Ir2Al2", "space_group": "P-4m2", "property": "magnetic ground state among collinear orders", "method": {"name": "r²SCAN", "program": "dft", "known_error": "On metals of V to Ni other than oxides and halides in our tests, it told rightly whether a magnet has a net moment or is an antiferromagnet in 82 of 96, made strong magnets' net moments 14% too large on average, and gave moments to 13 of 22 that have no magnetic order. Its competing phases and elements may have used any of our builds. Put on one zero, their energies agreed within 0.13 meV per atom in nine of ten, but about one magnetic run in fifty ended in another state."}, "notes": ["The moments are spins alone, and a site's is that within a sphere whose radius is about 0.4 of its atom's shortest bond.", "The values with spin–orbit coupling rest on a further run, with no atom moved and the spins started along c. All the others leave it out.", "r²SCAN puts the magnetic metals Cr, Fe and Co too low in energy beside many of their compounds, so one that has been made can seem unstable, most of all where that element is among its competing phases.", "Plain r²SCAN's moments in the antiferromagnetic metals that we tested were about right where the measured ones are large, but 1 to 2 μB too high where those are about 2 μB or less. Plain r²SCAN also gives moments, small or large, to many metals that have no magnetic order."], "caution": "Some of these results are doubtful; see the notes after them.", "values": {"magnetic_order": "antiferromagnetic", "kind_of_order_is_decided_in_this_method": true, "net_moment_μB_per_formula_unit": 0.0, "site_moments_μB": {"Co": [1.42, -1.42], "Ir": [0.07, -0.07]}, "with_spin_orbit": {"sizes_of_spin_moments_μB": {"Co": 1.43}}, "without_it_on_the_same_k_points": {"sizes_of_spin_moments_μB": {"Co": 1.42}}, "list_of_orders": [{"order": "the ground state's order (spins opposed in all of the Co–Co pairs at 4.22 Å, all at 4.40 Å and none at 6.09 Å)", "energy_meV_per_magnetic_atom": -22}, {"order": "spins opposed in half of the Co–Co pairs at 4.22 Å, half at 4.40 Å and none at 6.09 Å", "energy_meV_per_magnetic_atom": -17.9}, {"order": "parallel spins", "energy_meV_per_magnetic_atom": 0}, {"order": "spins opposed in none of the Co–Co pairs at 4.22 Å, all at 4.40 Å and 1/3 at 6.09 Å", "energy_meV_per_magnetic_atom": 50}]}, "structure": {"cell": {"a": 4.3, "c": 6.122}, "sites": [["Hf", "1a", 0, 0, 0], ["Ti", "1c", 0.5, 0.5, 0.5], ["Co", "2g", 0, 0.5, 0.2601], ["Ir", "2g", 0, 0.5, 0.7403], ["Al", "1b", 0.5, 0.5, 0], ["Al", "1d", 0, 0, 0.5]], "relaxed_in": "r²SCAN", "starting_structure": "a calculated one from the Open Quantum Materials Database"}, "ground_state": {"method": "r²SCAN", "program": "dft", "energy_above_hull_meV_per_atom": 5}, "notes_on_the_results": {"notes": ["By their coarse meshes of k-points, the list's energies can be several meV off.", "Spins are opposed in all of the Co–Co pairs at 4.23 Å and in none at 4.30 Å. The spins form alternating (001) layers, 2.9 to 3.2 Å apart.", "This is the lowest state found from nine collinear starts. The list's distances and energies, per Co, are from rougher runs with fewer k-points, on the structure relaxed from parallel spins. With the two compared states relaxed and with the full k-points, this state lies 26 meV per Co below parallel spins. The list leaves out further states, from +53 up."]}}